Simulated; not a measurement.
{"formula": "ZnSe", "space_group": "F-43m", "property": "the elastic constants, and the bulk, shear and Young's moduli", "method": {"name": "small strains, starting from the crystal as relaxed in MS2", "program": "VASP 6.6.1", "run_in": "MS2", "as_run": ["VASP strained the relaxed crystal, in MS2."], "in_general": "The cell is strained slightly along each independent direction, its atoms are relaxed, and the elastic constants are read from the stresses, in the ground state's own method and magnetic order. The moduli are Hill's means for a dense polycrystal at 0 K. They say how a perfect crystal gives at first, and nothing of when it yields or breaks. Our DFT code, VASP or ABINIT gives the forces and stresses, and our own scripts fit the constants to them. Outside our DFT code they also relax the atoms, and they correct VASP's stress for its cutoff."}, "notes": ["VASP strained the relaxed crystal, in MS2."], "structure": {"cell": {"a": 5.644}, "sites": [["Zn", "4a", 0, 0, 0], ["Se", "4c", 0.25, 0.25, 0.25]], "relaxed_in": "MS2", "starting_structure": "a measured one from the Crystallography Open Database"}, "values": {"bulk_modulus_in_GPa": 66, "shear_modulus_in_GPa": 29, "Young's_modulus_in_GPa": 77}, "notes_on_the_results": {"notes": ["Elastic constants in GPa (atoms relaxed under strains of about 1%): C₁₁ = 90.7, C₁₂ = 53.9, C₄₄ = 40.3.", "A polycrystal, by Hill's mean: bulk modulus 66.2 GPa, shear modulus 29.4 GPa, Young's modulus 76.8 GPa, Poisson's ratio 0.31."]}, "run_times": {"this_calculation": ["The learned potential PET-OMat, finite-difference Hessian to precondition DFT's relaxation, 2 runs (2 atoms): 9 to 10 s each on 4 vCPUs (AMD EPYC).", "VASP, MS2 relaxation in a fixed cell for the elastic constants, 2 runs (2 atoms, 432 k-points, 3 steps): 2.2 to 2.8 min each on 4 vCPUs.", "Together these used 21 vCPU-minutes."]}}